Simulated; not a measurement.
{"formula": "BaCuBi2", "space_group": "P4/nmm", "property": "optical response and colour of a metal", "method": {"name": "r²SCAN+rVV10", "program": "dft", "known_error": "In our tests on 21 metals, its reflectance near 633 nm missed the measured one by 4 percentage points in the median, but by 19 to 28 in copper, TiN and AuAl₂, and in an earlier test by 38 in VN."}, "notes": ["The spectrum is that of independent particles, without local fields or spin–orbit coupling. The free electrons' damping isn't calculated, but taken as 0.1 eV. The transitions between bands are smeared by 0.1 eV, and their lifetimes, which would smooth peaks and dips, are left out.", "A reflectance is a flat surface's at normal incidence, and the colour is that of its mirror reflection in daylight. They and ε are means over polarisations. The film is free-standing and has that mean ε, and the sunlight is AM1.5G. The sphere is far smaller than the wavelength, and a value for a range is a mean over photon energy. The dip is the lowest clear local minimum from 390 to 750 nm, and its place is only rough.", "r²SCAN+rVV10 puts the filled d bands of Cu too high, so any transitions from them begin too low, in a true metal by some tenths of an eV.", "The lowest plasmon is taken as the first energy at which ε₁ rises through zero with an ε₂ under 2, or under 5 if that zero is sharp. The strongest peak of energy loss can lie far higher. Over 8 eV ε₁ often grazes zero, so the plasmon can be many eV wide, and another zero could have counted. Its energy hasn't been tested against measurement."], "structure": {"origin_choice": 2, "cell": {"a": 4.646, "c": 11.242}, "sites": [["Ba", "2c", 0.25, 0.25, 0.2425], ["Cu", "2a", 0.75, 0.25, 0], ["Bi", "2b", 0.75, 0.25, 0.5], ["Bi", "2c", 0.25, 0.25, 0.8778]], "relaxed_in": "r²SCAN+rVV10", "starting_structure": "a calculated one from the Alexandria database"}, "values": {"unscreened_plasma_energy_of_free_electrons_eV": 4.9, "least_unscreened_plasma_energy_over_polarisations_eV": 1.41, "polarisation_of_plasmon_and_onset": "across c", "lowest_plasmon_eV": 11.6, "interband_onset_eV": null, "reflectance_percent": {"450 nm": 39, "550 nm": 27, "633 nm": 39, "650 nm": 44}, "permittivity_at_633_nm": {"ε1": 2.5, "ε2": 3.6}, "dip_in_reflectance": {"wavelength_nm": 540, "reflectance_percent": 27}, "interband_ε2": {"0.5 eV": 37, "0.75 eV": 18, "1 eV": 5.0, "1.25 eV": 2.2, "1.5 eV": 2.0, "2 eV": 3.6, "3 eV": 13, "5 eV": 5.8}, "colour_CIELAB": {"L*": 62, "a*": 13, "b*": -11, "C*": 17}, "sunlight_absorbed_by_an_opaque_piece_percent": 45, "daylight_through_a_10_nm_film_percent": 57, "width_of_hyperbolic_range_eV": 0.65, "absorption_of_a_small_sphere_in_water_um2_per_um3": {"400 to 700 nm": 20, "700 to 1350 nm": 6.5}, "mean_interband_ε2_from_800_to_2500_nm": 10}, "ground_state": {"method": "r²SCAN+rVV10", "program": "dft", "energy_above_hull_meV_per_atom": 110, "magnetic_order": "none"}, "notes_on_the_results": {"notes": ["The free electrons' plasma energy is 4.90 eV (5.9 across c and 1.4 along c). The plasmon is given for light polarised across c, where the crystal conducts best. That polarisation's ε₁ first rises through zero at 2.11 eV, but with an ε₂ of 4.2 that is too damped to count as a plasmon. With such a loss a zero counts only if its width is under a fifth of its energy, and this one's width is 0.64 eV. The lowest zero that is sharp, or has little loss, is the plasmon at 11.60 eV.", "Up to 8 eV, the mean ε₂ of the transitions between bands has a local peak of 13 at 3.0 eV. For light polarised across c, the ε₂ of the transitions between bands is already over 1 at 0.3 eV, the lowest energy that is looked at, so no onset is given. A clear window, in which it stays under 1 just above the plasmon, is looked for only where the plasmon lies under 5 eV.", "At 633 nm, by axis, ε is −2.0 + 3.6i across c and 11 + 3.6i along c. Depending on the polarisation, it reflects 42% across c and 31% along c, a contrast of 12 points by the unrounded values.", "Between 0.5 and 5 eV, a small sphere of it in water absorbs with its most prominent peak at 1.86 eV, where its cross-section for each volume is 43 μm² per μm³ and ε is −3.8 + 3.1i for the polarisation that absorbs most. By 5 eV that cross-section has risen further, to 79. The sphere's plasmon needs ε₁ near −3.5 and a small ε₂.", "From 1.23 eV to 1.88 eV the crystal is hyperbolic: ε₁ is negative for one polarisation and positive for another, and in both larger in size than ε₂. The loss matters least at 1.57 eV, where ε is −11 + 2.9i across c and 7.8 + 2.1i along c. Its lower end is set by the positive ε₁, and just beyond it ε is 2.9 + 3.0i along c. Its upper end is set by the negative ε₁, and just beyond it ε is −3.2 + 3.2i across c.", "The remaining notes are on the crystal's structure and ground state.", "Another structure of this formula, one from Alexandria in space group Cmcm, lies 37 meV per atom below the crystal."]}, "run_times": {"this_property": ["r²SCAN+rVV10 single point with independent-particle optics (8 atoms, 256 k-points, 128-point k-mesh for the optics, 138 bands, k·p interpolation between the k-points): 1.9 min on 4 vCPUs (Intel Xeon)."]}}